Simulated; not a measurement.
{"formula": "Sr2Si5N8", "space_group": "Pmn2_1", "property": "electric field gradients and quadrupole couplings", "method": {"name": "r²SCAN", "program": "dft", "known_error": "In our tests on 74 crystals, 83 quadrupole couplings of various elements lay typically 10% from the measured ones, and within 25% four times in five, though small ones can be far off."}, "notes": ["The gradients are for atoms at rest. Vzz is the tensor's principal value of largest size. A coupling is the size of eQVzz/h, for the isotope's tabulated quadrupole moment Q (Stone, IAEA, INDC(NDS)-0833, 2021). A site's number counts its element's sites in the structure's order.", "The remaining notes are on the crystal's structure and ground state.", "The gap in r²SCAN is typically 20 to 30% too narrow, by our tests."], "structure": {"cell": {"a": 5.707, "b": 6.833, "c": 9.332}, "sites": [["Sr", "2a", 0, 0.1169, 0], ["Sr", "2a", 0, 0.1285, 0.3682], ["Si", "2a", 0, 0.5801, 0.9071], ["Si", "2a", 0, 0.5982, 0.4663], ["Si", "2a", 0, 0.9453, 0.6907], ["Si", "4b", 0.2482, 0.6672, 0.1854], ["N", "2a", 0, 0.414, 0.5951], ["N", "2a", 0, 0.5746, 0.0965], ["N", "2a", 0, 0.8093, 0.8461], ["N", "2a", 0, 0.8255, 0.5299], ["N", "4b", 0.2473, 0.0872, 0.6964], ["N", "4b", 0.2494, 0.556, 0.3573]], "relaxed_in": "r²SCAN", "starting_structure": "a calculated one from the Materials Project"}, "values": {"sites": {"Sr1": {"Vzz_1e21_V_per_m2": 5.83, "asymmetry": 0.63, "isotope": "87Sr", "quadrupole_coupling_size_MHz": 43.0, "highest_NQR_line_MHz": 6.93}, "Sr2": {"Vzz_1e21_V_per_m2": 7.73, "asymmetry": 0.75, "isotope": "87Sr", "quadrupole_coupling_size_MHz": 57.0, "highest_NQR_line_MHz": 9.05}, "Si1": {"Vzz_1e21_V_per_m2": -3.81, "asymmetry": 0.28}, "Si2": {"Vzz_1e21_V_per_m2": -3.75, "asymmetry": 0.02}, "Si3": {"Vzz_1e21_V_per_m2": -0.44, "asymmetry": 0.15}, "Si4": {"Vzz_1e21_V_per_m2": -3.27, "asymmetry": 0.15}, "N1": {"Vzz_1e21_V_per_m2": -3.72, "asymmetry": 0.13, "Vzz_axis": "at 78° to its shortest bond (to Si)", "isotope": "14N", "quadrupole_coupling_size_MHz": 1.84, "highest_NQR_line_MHz": 1.44}, "N2": {"Vzz_1e21_V_per_m2": -3.42, "asymmetry": 0.23, "Vzz_axis": "at 79° to its shortest bond (to Si)", "isotope": "14N", "quadrupole_coupling_size_MHz": 1.69, "highest_NQR_line_MHz": 1.37}, "N3": {"Vzz_1e21_V_per_m2": 1.91, "asymmetry": 0.26, "Vzz_axis": "at 23° to its shortest bond (to Si)", "isotope": "14N", "quadrupole_coupling_size_MHz": 0.946, "highest_NQR_line_MHz": 0.772}, "N4": {"Vzz_1e21_V_per_m2": 1.67, "asymmetry": 0.29, "Vzz_axis": "at 24° to its shortest bond (to Si)", "isotope": "14N", "quadrupole_coupling_size_MHz": 0.823, "highest_NQR_line_MHz": 0.677}, "N5": {"Vzz_1e21_V_per_m2": 2.21, "asymmetry": 0.56, "Vzz_axis": "at 14° to its shortest bond (to Si)", "isotope": "14N", "quadrupole_coupling_size_MHz": 1.09, "highest_NQR_line_MHz": 0.972}, "N6": {"Vzz_1e21_V_per_m2": -3.86, "asymmetry": 0.21, "Vzz_axis": "at 88° to its shortest bond (to Si)", "isotope": "14N", "quadrupole_coupling_size_MHz": 1.91, "highest_NQR_line_MHz": 1.53}}}, "ground_state": {"method": "r²SCAN", "program": "dft", "energy_above_hull_meV_per_atom": 0, "magnetic_order": "none"}, "notes_on_the_results": {"notes": ["By Löwdin's projections, N1's p orbital along the axis of Vzz holds 1.67 electrons, and the two across it 1.47 each on average; N2's p orbital along the axis of Vzz holds 1.66 electrons, and the two across it 1.46 each on average; N6's p orbital along the axis of Vzz holds 1.66 electrons, and the two across it 1.46 each on average. These counts move charge from anions to cations, so they compare only between sites with like neighbours, and to about 0.03 electron. They can explain a change of tens of percent in a gradient, but no smaller one."]}, "run_times": {"this_property": ["r²SCAN single point with electric field gradients (30 atoms, 120 k-points): 13 s on 16 vCPUs (Intel Xeon).", "r²SCAN single point (30 atoms, 120 k-points): 25 s on 16 vCPUs (Intel Xeon).", "Together these used 10 vCPU-minutes."]}}